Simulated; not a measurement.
{"formula": "FrAcPo2", "space_group": "R-3m", "property": "refractive index and optical absorption", "method": {"name": "r²SCAN with spin–orbit coupling, by independent particles, with the shift that would give HSE06's gap without the coupling, and without excitons, local fields or phonons", "program": "dft", "known_error": "In our tests it missed 15 measured gaps of compounds of Tl, Pb or Bi by 0.4 eV on average, mostly too low, and eight refractive indices were 4% too high."}, "notes": ["Each transition is smeared by 0.1 eV, which limits how well an onset is placed.", "The remaining notes are on the crystal's structure and ground state.", "Nearly all the compounds of Fr and Po from which the hull is built are copies of like elements' compounds, so a missing competing phase is likelier than usual.", "Without spin–orbit coupling, the gap in r²SCAN+rVV10 of a compound of Pb, Bi or Po can be far wider than the real one, as it is in PbTe and Bi₂Te₃.", "With spin–orbit coupling a gap in r²SCAN+rVV10 is usually too narrow, so it needn't be nearer the real one than the gap without."], "structure": {"cell": {"a": 4.959, "c": 27.724}, "sites": [["Fr", "3a", 0, 0, 0], ["Ac", "3b", 0, 0, 0.5], ["Po", "6c", 0, 0, 0.2345]], "relaxed_in": "r²SCAN+rVV10", "starting_structure": "a guess, made by putting other elements into another crystal's structure, with its cell estimated from like compounds, by learned potentials and a fit to DFT's volumes"}, "values": {"refractive_index_at_long_wavelengths": 2.6, "electronic_permittivity": 6.74, "refractive_index_at_589_nm": 3.16, "refractive_index_at_589_nm_by_polarisation": {"across c": 3.26, "along c": 2.95}, "birefringence_at_long_wavelengths": 0.115, "birefringence_at_589_nm": 0.314, "abbe_number": null, "onset_of_direct_absorption_at_1_per_μm_eV": 1.67, "onset_above_band_gap_eV": 0.18, "onset_of_direct_absorption_at_10_per_μm_eV": 2.06, "direct_absorption_at_589_nm_per_μm": 11, "efficiency_of_an_ideal_solar_cell_0.5_μm_thick_by_direct_absorption_percent": 26.1}, "ground_state": {"method": "r²SCAN+rVV10", "program": "dft", "energy_above_hull_meV_per_atom": 0, "magnetic_order": "none"}, "notes_on_the_results": {"notes": ["Every transition is moved up by 0.10 eV, which without the coupling would make the least direct gap 2.32 eV, as in HSE06. The coupling narrows r²SCAN's least direct gap by 0.73 eV, to 1.49 eV, which the shift makes 1.59 eV. It narrows r²SCAN's band gap by 0.72 eV, and the same change turns the 2.22 eV in HSE06 into 1.50 eV.", "The polarisations' onsets lie close together: their spread, from where one reaches 1 per μm to where all do, is 0.04 eV.", "Up to 9 eV, the mean ε₂, smoothed by 0.1 eV, has peaks of 6.3 at 2.5 eV and 8.0 at 5.0 eV.", "Light of 589 nm lies above the direct gap, so the index there is the real part of a complex one, which we haven't tested and which can change fast with the wavelength. The mean index doesn't rise from 656 nm to 486, where it is 3.18 and 2.77, so it has no Abbe number.", "Sunlight (AM1.5G) offers 29.1 mA/cm² above the band gap of 1.50 eV, of which a film 500 nm thick on a mirror, with no reflection at its front, absorbs 23.7 by direct transitions. With only the radiative loss of a perfect absorber with that gap, a film's efficiency would be 26.1%.", "Without the coupling, by the same functional and shift, absorption would reach 1 per μm at 2.36 eV, which is 0.14 eV above its band gap of 2.22 eV; the index at 589 nm would be 2.89; a film's efficiency would be 14.3%."]}, "run_times": {"this_property": ["r²SCAN single point, 2 runs (4 atoms): 3 s (49 k-points) and 9 s (242 k-points) on 4 vCPUs (AMD EPYC).", "r²SCAN single point with band energies, 2 runs (4 atoms, 49 k-points): 6 s (bands at 21 k-points) and 17 s (bands at 57 k-points) on 4 vCPUs.", "HSE06 single point with band energies (4 atoms, 49 k-points, bands at 5 k-points): 31 s on 16 vCPUs (AMD EPYC).", "r²SCAN+SOC single point with band energies (4 atoms, 49 k-points, with a search for the band edges over many further k-points): 88 s on 16 vCPUs (Intel Xeon).", "r²SCAN+SOC single point with independent-particle optics (4 atoms, 108 k-points, 6,912-point k-mesh for the optics, 90 empty bands): 9.7 min on 32 vCPUs (AMD EPYC).", "r²SCAN single point with independent-particle optics (4 atoms, 108 k-points, 6,912-point k-mesh for the optics, 45 empty bands): 2.7 min on 16 vCPUs (Intel Xeon).", "r²SCAN single point with independent-particle optics (4 atoms, 100 k-points, 45 empty bands, k·p interpolation between the k-points): 13 min on 4 vCPUs (Intel Xeon).", "Together these used 7.3 vCPU-hours."]}}